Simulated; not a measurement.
{"formula": "Cu2ZnSiTe2S2", "space_group": "C2", "property": "band gap under pressure", "method": {"name": "r²SCAN, from cells of slightly less and more volume with the shape and atoms relaxed, at 0 K", "program": "dft", "known_error": "In our tests of r²SCAN on nine mostly stiff crystals without moments, the gap's dE/d ln V was on average 1.0 eV from the measured one and its dE/dP 7 meV per GPa, though a soft crystal's error per GPa can be many times that."}, "notes": ["The slopes leave out spin–orbit coupling, which can change them.", "The remaining notes are on the crystal's structure and ground state.", "r²SCAN puts Cu's and Ag's filled d levels too high, so such a compound's gap is typically 0.6 to 1.1 eV too narrow, and can close."], "structure": {"cell": {"a": 12.405, "b": 5.602, "c": 5.575, "beta": 115.35}, "sites": [["Cu", "4c", 0.2496, 0, 0.3062], ["Zn", "2a", 0, 0.4745, 0], ["Si", "2b", 0, 0.0402, 0.5], ["Te", "4c", 0.1335, 0.7689, 0.871], ["S", "4c", 0.1192, 0.245, 0.383]], "relaxed_in": "r²SCAN", "starting_structure": "a calculated one from the Open Quantum Materials Database"}, "values": {"gap_slope_with_pressure_meV_per_GPa": 61.4, "gap_slope_with_log_volume_eV": -4.25, "least_direct_gap_slope_with_log_volume_eV": -4.25, "hydrostatic_bulk_modulus_GPa": 69.3}, "ground_state": {"method": "r²SCAN", "program": "dft", "energy_above_hull_meV_per_atom": 54, "band_gap_eV": 1.11, "band_gap_with_spin_orbit_eV": 1.04, "magnetic_order": "none"}, "notes_on_the_results": {"notes": ["With 2% less and more volume (steps of 0.02 in ln V), and the shape and atoms relaxed, the pressure changes by +1.45 and −1.32 GPa, which is a bulk modulus of 69.3 GPa. Each 1% of volume changes a by 0.32%, b by 0.34% and c by 0.34%, and the angles too.", "The r²SCAN gap changes by +85 meV when squeezed and by −85 meV when stretched, so dE/d ln V is −4.25 eV and dE/dP is 61.4 meV per GPa.", "The gap stays direct, so the least direct gap has nearly the same slope."]}, "run_times": {"this_property": ["r²SCAN relaxation in a fixed cell, 7 runs (8 atoms, 216 k-points): from 12 s (1 step) to 35 s (5 steps) on 16 vCPUs (AMD EPYC), summing to 2.5 min.", "r²SCAN single point with band energies, 3 runs (8 atoms, 48 k-points, bands at 64 k-points): 19 to 21 s each on 4 vCPUs (AMD EPYC), summing to 61 s.", "Together these used 45 vCPU-minutes."]}}